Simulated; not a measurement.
{"property": "XPS core-level shifts at a defect", "host": "litharge-type SnO", "formula": "SnO", "space_group": "P4/nmm", "defect": "a vacancy of O", "symbol": "v_O(+2)", "charge": 2, "series": ["Core-level shifts of the host's atoms around native defects in litharge-type SnO"], "method": "Every value is calculated by DFT, and not measured, in the plane-wave PAW program VASP 6.6.1. The cell has 120 sites, on a lattice from r²SCAN in our DFT code, with one mean-value k-point, a cutoff of 410 eV and the PAW files O and Sn_d. The start is the lowest state of this charge in an earlier search of many sites, shapes and spins, in r²SCAN and HSE06. Its relaxation is in the meta-GGA r²SCAN, as a closed shell. That state's bonds, charges and core levels are used to choose at most three atoms, within 5.5 Å of the defect. On that structure, r²SCAN, the screened hybrid HSE06 and the GGA PBEsol give each one's binding energy as the difference of two total energies (ΔSCF), without and with a whole core hole. Its electron leaves the cell, the valence electrons relax, and the atoms and the other core electrons are held. The hole has no spin, and there is no spin–orbit coupling. Such an energy holds a constant of the PAW file, so only its shift is given, from a reference in the same supercell. Our own code aligns each cell with the perfect one by its far atoms' core levels, and takes out the potential of a charged defect's images, as Kumagai and Oba's point charges (Phys. Rev. B 89, 195205) in the crystal's calculated static permittivity. Bader charges are from critic2, with the smooth valence density summed in the whole density's basins, so they can differ from all-electron ones. The warm-ups start from neutral atoms' density, which in a charged cell draws a harmless warning from VASP's mixer (BRMIX).", "definitions": "A positive shift is to a higher binding energy. It's that between two peaks of one sample, with one Fermi level, in the limit of few defects. A defect that moves the Fermi level also moves all the peaks together, which isn't counted. A charged defect's own potential is counted, with no screening by free carriers or by a nearby defect of the other sign. The initial-state part is from the Kohn–Sham core level in the ground state, and the screening part is the rest, which is negative where the electrons screen the hole better than at the reference. The final state is the one that an SCF with a closed shell reached, and there are no satellites, widths or intensities. Few atoms lie beside a dilute defect, so a shift doesn't show that its peak could be seen. A small v is a vacancy.", "lab_check": "This method missed its lab check, whose mark was a mean miss of 25%. On 36 shifts of a host's atom with one or two known bonds changed, r²SCAN's mean miss was 0.63 eV, or 56% of the measured shifts' mean size (59% in HSE06 and 52% in PBEsol). Of the 34 that were measured at 0.3 eV or more, it gave 33 the right sign and 1 almost no shift, but it gave the smaller shift of Si–H in silicon the wrong sign. All are lines of O, C, Si, Ge or As, so no metal's line was checked, and none was measured at a lone defect in a bulk crystal. They are of the same bond at a surface, at an interface or in a film, where its strain, screening and charge differ. Our shift was too large in 13 of the 14 where our defect was charged (mostly O–H), and too small in 15 of the 22 where it was neutral. On 6 shifts between two forms of a guest, mostly in heavily doped or implanted samples, r²SCAN's mean miss was 2.55 eV (89%), with every sign right. Most of that miss is from two shifts in SiO₂ between forms of opposite charge, which it made about 2.5 times too large.", "known_error": "In our tests in r²SCAN, a cell about twice as large moved 35 shifts at 16 charged defects by a mean 0.02 eV (1.5% of their mean size) and at most 0.08, and 12 shifts at 6 neutral ones by a mean 0.04 eV (6%) and at most 0.15, at a deep defect in silicon. A cutoff of 600 eV with harder PAW files for the light elements moved 20 shifts by a mean 0.01 eV (0.7%). Like atoms' core levels in the perfect cells differ by up to 0.04 eV, and mostly by under 0.01, so a shift of under 0.1 eV means little. Searching 61 defects again, with three times the random moves, found a lower state at 7 of their 183 stable charges (4%).", "lines": [{"line": "O 1s", "atom": "O8", "which": "the O whose bonds the defect changes most, or one of several such, which is on or near a site of its own, 2.5 Å from the nearest part of the defect", "neighbours_in_r²SCAN": "4 Sn at 2.16 to 2.42 Å", "Bader_charge_in_r²SCAN_e": -1.32, "against": "the line of O in the perfect crystal", "shift_eV": {"r²SCAN": 0.38, "HSE06": 0.39, "PBEsol": 0.37}, "agreement_between_methods": "The three methods agree on the sign. They span 0.02 eV, or 5% of their mean size.", "parts_in_r²SCAN_eV": {"initial_state": 0.54, "screening": -0.16}, "alignment_and_images_included_in_r²SCAN_eV": 0.28, "reference_sites_in_r²SCAN": [{"neighbours": "4 Sn at 2.23 Å", "Bader_charge_e": -1.32}]}, {"line": "Sn 3d", "atom": "Sn3", "which": "the Sn whose bonds the defect changes most, or one of several such, which is on or near a site of its own, 2.4 Å from the nearest part of the defect", "neighbours_in_r²SCAN": "3 O at 2.12 to 2.18 Å", "Bader_charge_in_r²SCAN_e": 1.26, "against": "the line of Sn in the perfect crystal", "note": "With the hole the lowest empty level lies only 0.20 eV in PBEsol above the highest filled one, at this k-point. So some charge may have fallen towards that hole, or another final state may lie close by, and this shift is less sure.", "shift_eV": {"r²SCAN": 0.35, "HSE06": 0.42, "PBEsol": 0.36}, "agreement_between_methods": "The three methods agree on the sign. They span 0.07 eV, or 19% of their mean size.", "parts_in_r²SCAN_eV": {"initial_state": 0.51, "screening": -0.16}, "alignment_and_images_included_in_r²SCAN_eV": 0.27, "reference_sites_in_r²SCAN": [{"neighbours": "4 O at 2.23 Å", "Bader_charge_e": 1.32}]}], "structure_in_r²SCAN": {"shape": "A 4-fold site of O is empty.", "largest_force_eV_per_Å": 0.03, "triplet_above_the_closed_shell_at_this_structure_and_k_point_eV": 0.71, "nearest_and_most_shifted_atoms": {"columns": "atom, x, y and z (Å from the defect's middle), Bader charge (e), and initial-state shift (eV; O 1s and Sn 3d) from its own site in the perfect crystal, or for one of the defect's own atoms from its reference", "rows": ["O1 1.697 -1.666 -0.013 -1.31 +0.46", "O2 -1.700 1.664 -0.007 -1.31 +0.46", "Sn3 -2.025 -0.044 -1.271 +1.26 +0.51", "Sn4 2.026 0.041 -1.273 +1.26 +0.51", "Sn5 -0.026 2.080 1.273 +1.26 +0.50", "Sn6 0.026 -2.085 1.271 +1.26 +0.50", "O7 1.688 1.771 0.000 -1.31 +0.53", "O8 -1.694 -1.779 0.001 -1.32 +0.54", "O9 3.815 0.049 -0.134 -1.31 +0.53", "O10 -3.816 -0.050 -0.138 -1.31 +0.53", "O11 -0.078 3.872 0.119 -1.31 +0.57", "O12 0.078 -3.877 0.116 -1.31 +0.57", "Sn13 1.885 0.006 3.824 +1.33 +0.19", "Sn14 -1.902 -0.013 3.822 +1.33 +0.18", "Sn15 0.020 -1.904 -3.827 +1.33 +0.18", "Sn16 -0.014 1.904 -3.830 +1.33 +0.19"]}, "primitive_cell_Å": ["3.8079 0.0000 0.0000", "0.0000 3.8079 0.0000", "0.0000 0.0000 4.9387"], "supercell_matrix": [[-1, -2, 2], [2, 1, 2], [-2, 3, 0]], "nearest_image_Å": 13}, "run_times": ["r²SCAN relaxation in VASP, with core levels and a triplet's single point (119 atoms): 1,072 s on 16 vCPUs (AMD EPYC).", "r²SCAN relaxation of the perfect cell in VASP, with core levels (120 atoms): 358 s on 16 vCPUs (Intel Xeon).", "r²SCAN single point in VASP, and its Bader charges in critic2, 2 runs (119 to 120 atoms): 307 to 309 s each on 16 vCPUs (AMD EPYC).", "r²SCAN single points without a core hole and with each, in VASP, from a semilocal warm-up, 3 runs (119 to 120 atoms): 705 to 1,772 s each on 16 vCPUs (AMD EPYC, Intel Xeon).", "HSE06 single point without a core hole, in VASP, from a semilocal warm-up, 2 runs (119 to 120 atoms): 1,122 to 1,305 s each on 16 vCPUs (AMD EPYC).", "HSE06 single point with a core hole, in VASP, from a semilocal warm-up, 4 runs (119 to 120 atoms): 1,012 to 1,562 s each on 16 vCPUs (AMD EPYC, Intel Xeon).", "PBEsol single points without a core hole and with each, in VASP, from a semilocal warm-up, 3 runs (119 to 120 atoms): 269 to 307 s each on 16 vCPUs (Intel Xeon).", "PBEsol single point without a core hole, in VASP, from a semilocal warm-up (120 atoms): 191 s on 16 vCPUs (AMD EPYC)."]}